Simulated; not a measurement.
{"formula": "C6H8Cl4N4Pd", "space_group": "P2_1/c", "property": "effective masses", "method": {"name": "r²SCAN+rVV10 without spin–orbit coupling or phonons, as the bare bands' conductivity masses, averaged over each edge's carriers at 300 K", "program": "The DFT code and BoltzTraP2 26.3.1"}, "notes": ["A carrier's mass is the harmonic mean over directions.", "The distance to the next band is the least at one k-point, among the states within 0.1 eV of the edge.", "Values are capped at 50 mₑ. A heavier mass is only rough, and the interpolation's noise can make it far too light.", "Coordinates of k are in the reciprocal axes of the conventional cell."], "caution": "Some of these results are doubtful; see the notes after them.", "structure": {"cell": {"a": 4.649, "b": 10.574, "c": 11.854, "beta": 110.95}, "sites": [["Pd", "2a", 0, 0, 0], ["C", "4e", 0.1522, 0.1075, 0.4227], ["C", "4e", 0.1969, 0.5925, 0.8729], ["C", "4e", 0.3507, 0.0036, 0.4525], ["N", "4e", 0.0741, 0.0468, 0.6985], ["N", "4e", 0.101, 0.573, 0.168], ["H", "4e", 0.1747, 0.2011, 0.4612], ["H", "4e", 0.2539, 0.0884, 0.7679], ["H", "4e", 0.2622, 0.6891, 0.8651], ["H", "4e", 0.2983, 0.6218, 0.2162], ["Cl", "4e", 0.2597, 0.1487, 0.1442], ["Cl", "4e", 0.3498, 0.6559, 0.5999]], "relaxed_in": "r²SCAN+rVV10", "starting_structure": "a measured one from the Crystallography Open Database"}, "values": {"electron_mass_mₑ": 1.1, "electron_masses_by_direction_mₑ": {"at 22° from [101]": 0.69, "along b": 0.79, "at 25° from a": "over 50"}, "electron_density_of_states_mass_mₑ": 2.3, "effective_density_of_conduction_states_at_300_K_per_cm3": 8.7e+19, "conduction_bottom_at": "Γ", "distance_to_the_next_conduction_band_eV": 0.47, "hole_mass_mₑ": 9.4, "hole_masses_by_direction_mₑ": {"at 3° from a": 3.7, "at 3° from the normal to the ab plane": 38, "along b": 39}, "hole_density_of_states_mass_mₑ": 9.9, "effective_density_of_valence_states_at_300_K_per_cm3": 7.8e+20, "valence_top_at": "zone-boundary point k = (0.5, 0, 0)", "distance_to_the_next_valence_band_eV": 0.0}, "ground_state": {"method": "r²SCAN+rVV10", "program": "dft", "energy_above_hull_meV_per_atom": 209, "magnetic_order": "none"}, "notes_on_the_results": {"notes": ["Electrons, whose edge lies at Γ: 0.69 mₑ at 22° from [101], 0.79 along b and 53 at 25° from a, with a harmonic mean of 1.10. Their density-of-states mass, with all bands and valleys, is 2.29 mₑ. At the edge's own wavevector, the next band lies 0.68 eV higher. Among the states within 0.1 eV of the edge, that vertical distance falls to about 0.47 eV.", "HSE06 puts the valence top at zone-boundary point k = (0.5, 0, −0.5), so the holes' masses may differ from these.", "The gap of these bands, 1.72 eV, is well under HSE06's with spin–orbit coupling, 3.02, so their edges may be other states than the real ones, or have other shapes.", "The remaining notes are on the crystal's structure and ground state.", "In our tests on crystals of molecules, so narrow a gap in r²SCAN+rVV10 was typically 25 to 40% narrower than HSE06's."], "on_the_method": {"known_error": "We have no test on crystals of molecules or on bands as narrow as its holes', whose masses depend strongly on the functional, and whose real carriers often hop as small polarons."}}, "run_times": {"this_property": ["r²SCAN+rVV10 single point with band energies, 6 runs (46 atoms, 20 k-points): from 10 s (bands at 5 k-points) to 77 s (bands at 262 k-points) on 16 vCPUs, summing to 2.9 min.", "BoltzTraP2, band interpolation and Boltzmann transport (46 atoms, 10 bands, 522 irreducible k-points): 16 s on 4 vCPUs (Intel Xeon).", "Together these used 48 vCPU-minutes."]}}